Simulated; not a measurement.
{"formula": "BaMoO4", "space_group": "P2_1/m", "property": "point defect", "of": {"defect": "O vacancy", "site": ["O", "2e", 0.8044, 0.25, 0.7893]}, "method": {"name": "DD-RSH-CAM supercell at one k-point, with the atoms held where r²SCAN left them after a search in PBEsol, and corrected for its size", "program": "VASP 6.6.1, with our DFT code for the band gap and the permittivities, and pydefect 0.10.1 for the correction", "known_error": "Seven anion vacancies' levels were 0.2 eV from measured ones on average."}, "notes": ["VASP then ran DD-RSH-CAM on four of the defect's structures and on the perfect cell, with the atoms held. Those are the states that were stable in r²SCAN or might become so, and the hybrid hasn't tested any other charge. The valence-band top is the perfect cell's highest level, moved by r²SCAN's step from its k-point to the true top, and the gap of 7.6 eV is DD-RSH-CAM's by our DFT code. DD-RSH-CAM's share of exact exchange falls from 100% at short range to 30% at long range, which is the inverse of the crystal's electronic permittivity, and is half way between at 0.4 Å. Where a band edge is made of d levels whose shell isn't full, DD-RSH-CAM's gap can be far too wide: by 1 to 3 eV in the monoxides from MnO to NiO (Liu et al., 2020, J. Phys.: Condens. Matter 32, 015502). In our tests it is 0.7 eV too wide in TiO₂, whose shell is empty, and in LiCoO₂, whose cobalt has no moment, it is 6.5 eV where HSE06 gives 4.2.", "Only the nearest neighbours are listed, so longer bonds may be left out.", "The remaining notes are on the crystal's structure and ground state.", "In a wide-gap oxide of Ti, V, Nb, Ta, Mo or W, the gap in r²SCAN is typically 0 to 15% below the measured edge of absorption, by our tests."], "caution": "Some of these results are doubtful; see the notes after them.", "structure": {"cell": {"a": 4.746, "b": 5.871, "c": 7.492, "beta": 98.77}, "sites": [["Ba", "2e", 0.1579, 0.25, 0.3157], ["Mo", "2e", 0.4341, 0.25, 0.789], ["O", "2e", 0.3615, 0.25, 0.012], ["O", "2e", 0.8044, 0.25, 0.7893], ["O", "4f", 0.3055, 0.0088, 0.6559]], "relaxed_in": "r²SCAN", "starting_structure": "a calculated one from the Alexandria database"}, "values": {"host_band_gap_eV": 7.56, "stable_charges": [2, 1, 0], "further_charges_may_be_stable": true, "transition_levels": [{"charges": "+2/+1", "above_valence_band_eV": 4.58, "below_conduction_band_eV": 2.98}, {"charges": "+1/0", "above_valence_band_eV": 6.19, "below_conduction_band_eV": 1.38}]}, "ground_state": {"method": "r²SCAN", "program": "our DFT code", "energy_above_hull_meV_per_atom": 55, "magnetic_order": "none"}, "notes_on_the_results": {"notes": ["Charges from +2 to −2 were calculated, in a supercell of 48 atoms whose images lie 9.5 Å apart. There, at one mean-value k-point, away from Γ, VASP relaxed 13 defect structures with PBEsol, and then, with r²SCAN, the best at each charge that the defect held. A relaxation stops, often at its first step in the second functional, once it is predicted to gain under 4 meV more in the first or 8 meV in the second, and that gain is counted. One that runs out of steps may have up to 50 meV left. The size correction (after Kumagai and Oba) uses a static permittivity of 7.8 to 12.2 by axis. Of two sites it is on the one that is lowest at a charge of +2, by 0.06 eV in PBEsol. Its other charges were started only there, and on another site its levels may differ.", "As the Fermi level rises through the gap, the defect's charge goes from +2 to +1, then 0. (+2/+1) lies 4.58 eV above the valence-band top and 2.98 eV below the conduction-band bottom. (+1/0) lies 6.19 eV above the valence-band top and 1.38 eV below the conduction-band bottom. No negative state was found to be stable in the gap.", "Counting from the valence-band top, the study from r²SCAN's energies, in HSE06's gap of 5.6 eV, has (+2/+1) at 2.88 eV; (+1/0) unsettled at 5.02 eV. That puts (+2/+1) 2.72 eV below HSE06's conduction-band bottom. That study's energy at a charge of +1 isn't plain r²SCAN's, whose self-interaction tends to spread a carrier. The trapped electron's energy is taken from its orbital, as calculated in the same structure without that carrier.", "At a charge of +2, its nearest Mo (at first 1.76 Å away) moves about 0.95 Å outwards. At a charge of +1, with one unpaired electron and 71% of the atoms' spin on one Mo, its nearest Mo (at first 1.76 Å away) moves about 0.9 Å outwards. At a charge of 0, one Mo atom nearby moves 1.0 Å away from the site, and then has 4 O at 1.75 to 1.90 Å.", "At a charge of 0, DD-RSH-CAM leaves a force of 2.0 eV/Å, net of any in the perfect cell, on an atom, so that state might gain up to some tenths of an eV by relaxing. With self-interaction taken out, the study in r²SCAN traps an electron 2.72 eV from the conduction-band bottom, at a charge of +1. Methods can differ by half an eV or more on such a carrier, even on one structure.", "It didn't settle on every site, so a lower one may have been missed. At a charge of −1, r²SCAN's own state would be stable. It is left out, since this method can't put a further electron's energy on the same footing as the trapped first one's, so the defect may well turn negative.", "The remaining notes are on the crystal's structure and ground state.", "The crystal lies 55 meV per atom above another structure of this formula, a measured one (COD 2300459) in space group I4_1/a."]}, "run_times": {"this_property": ["Our DFT code, r²SCAN DFPT permittivity and Born charges with their ground state (12 atoms, 40 k-points, further k-points of its own for the field's response): 9 s on 16 vCPUs (AMD EPYC).", "Our DFT code, RPA@r²SCAN dielectric matrix at one q-point with its ground state (12 atoms, 2 k-points, 861 empty bands, 150 eV screening cutoff): 16 s on 16 vCPUs (Intel Xeon).", "Our DFT code, DD-RSH-CAM single point (12 atoms, 30 k-points): 73 s on 16 vCPUs (Intel Xeon).", "Our DFT code, DD-RSH-CAM's screened stand-in single point with band energies (12 atoms, 30 k-points, bands at 9 k-points): 87 s on 16 vCPUs (Intel Xeon).", "Our DFT code, r²SCAN single point (12 atoms, 40 k-points): 5 s on 4 vCPUs (AMD EPYC).", "Our DFT code, HSE06 single point with band energies (12 atoms, 30 k-points, bands at 9 k-points): 47 s on 16 vCPUs (AMD EPYC).", "Our DFT code, r²SCAN single point with band energies (12 atoms, 90 k-points, bands at 4 k-points): 6 s on 4 vCPUs (AMD EPYC).", "Our DFT code, r²SCAN DFPT Γ-point phonons, permittivity and Born charges with their ground state (12 atoms, 40 k-points, further k-points of its own for the field's response): 26 s on 16 vCPUs (Intel Xeon).", "pydefect, finite-size charge corrections, 22 runs: 2 to 3 s each on 4 vCPUs, summing to 45 s.", "Its runs, timed or not, include those on the perfect crystal, and the semilocal search for the defect's structures."]}}